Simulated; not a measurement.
{"formula": "Tl3BSe3", "space_group": "P2_1/m", "property": "point defect", "of": {"defect": "Ce on Tl's site", "site_is_one_of": [["Tl", "2e", 0.1921, 0.25, 0.0201], ["Tl", "4f", 0.2679, 0.5571, 0.6672]]}, "method": {"name": "r²SCAN+rVV10 supercell at one k-point, searched from several starting structures in PBEsol, corrected for its size, and set against HSE06's band edges", "program": "VASP 6.6.1, with our DFT code for the band edges and the permittivity, and pydefect 0.10.1 for the correction", "known_error": "Levels of a 4f shell weren't checked against measurement, but in r²SCAN Eu's lay 1.1 and 2.9 eV nearer the valence band, in two crystals, than an empirical model of spectra puts them; formation energies were 0.5 eV off for Schottky and Frenkel pairs, nearly all in halides, and a like calculation of neutral oxygen vacancies was 0.8 eV off."}, "notes": ["Charges from +3 to +1 were calculated, in a supercell of 56 atoms whose images lie 12.2 Å apart. There, at one mean-value k-point, away from Γ, VASP relaxed 13 defect structures with PBEsol, and then, with r²SCAN+rVV10, the best at each charge that the defect held. A relaxation stops, often at its first step in the second functional, once it is predicted to gain under 4 meV more in the first or 8 meV in the second, and that gain is counted. One that runs out of steps may have up to 50 meV left. The size correction (after Kumagai and Oba) uses a static permittivity of 22 to 32 by axis.", "Each charge's spin was chosen at a k-point that splits degenerate levels, and in PBEsol unless another came close there, so a higher one may be the true one. Only the nearest neighbours are listed, so longer bonds may be left out.", "The remaining notes are on the crystal's structure and ground state.", "Without spin–orbit coupling, a narrow gap in r²SCAN+rVV10 of a compound of Sb, Te, Hg or Tl can be too wide as well as too narrow.", "With spin–orbit coupling a gap in r²SCAN+rVV10 is usually too narrow, so it needn't be nearer the real one than the gap without."], "caution": "Some of these results are doubtful; see the notes after them.", "structure": {"cell": {"a": 5.546, "b": 10.098, "c": 6.832, "beta": 97.01}, "sites": [["Tl", "2e", 0.1921, 0.25, 0.0201], ["Tl", "4f", 0.2679, 0.5571, 0.6672], ["B", "2e", 0.6071, 0.25, 0.7389], ["Se", "2e", 0.3106, 0.25, 0.5519], ["Se", "4f", 0.2456, 0.5822, 0.1669]], "relaxed_in": "r²SCAN+rVV10", "starting_structure": "a measured one from the Crystallography Open Database"}, "values": {"stable_charges": null, "transition_levels": null, "formation_energy_with_fermi_level_at_valence_band_top_eV": null, "formation_energy_with_fermi_level_in_mid_gap_eV": null}, "ground_state": {"method": "r²SCAN+rVV10", "program": "our DFT code", "energy_above_hull_meV_per_atom": 0, "magnetic_order": "none"}, "notes_on_the_results": {"notes": ["The band edges are HSE06's, by our DFT code, 1.2 eV apart. Aligned by the mean electrostatic potential, HSE06's valence-band top lies 0.10 eV below r²SCAN+rVV10's, and its conduction-band bottom 0.09 eV above r²SCAN+rVV10's, whose gap is 1.05 eV with the supercell's settings. These values leave out spin–orbit coupling, which narrows the ground state's gap by 0.14 eV. Unless it is said below, a deep level stays put while those edges move, so its depth changes by that edge's shift.", "The defect's levels aren't settled, since at a charge of +1 a run didn't finish or didn't settle.", "The study goes on without counting those runs of the defect, so none of the numbers below is settled. As the Fermi level rises through the gap, the defect's charge goes from +2 to +1, then 0. (+2/+1) lies 1.23 eV above the valence-band top and 0.01 eV below the conduction-band bottom. (+1/0) isn't settled: at a charge of 0, a further electron may well be held like the one before it, but this method can't show by how much. It isn't known whether the defect can turn negative.", "At a charge of +2, with one unpaired electron and 96% of the atoms' spin on one Ce, it has 7 Se at 2.95 to 3.35 Å, 2 B at 3.34 to 3.47 Å and 1 Tl at 3.57 Å, where Tl had 6 Se at 3.13 to 3.51 Å, 2 B at 3.53 to 3.63 Å and 1 Tl at 3.70 Å, and lies 0.5 Å off the site, and 2 Se atoms have moved 0.6 to 0.7 Å towards the defect's site. At a charge of +1, with two unpaired electrons and 80% of the atoms' spin on one Ce, it has 7 Se at 3.03 to 3.43 Å, 2 B at 3.27 to 3.57 Å and 1 Tl at 3.60 Å, where Tl had 6 Se at 3.13 to 3.51 Å, 2 B at 3.53 to 3.63 Å and 1 Tl at 3.70 Å, and lies 0.4 Å off the site.", "Formation energy, not settled: 1.92 eV with the Fermi level in mid-gap (0.69 eV at the valence-band top and 3.14 eV or less at the conduction-band bottom), under the conditions of growth that favour the defect most, with chemical potentials, counted from the elements at 0 K, of −5.35 eV for Ce and −0.48 eV for Tl, in equilibrium with solid Tl₄B₉Se₉ (structure by analogy), solid Tl₂Se (structure by analogy) and solid Tl₄CeSe₄ from Alexandria.", "At a charge of +3 and +1 at least one starting structure didn't settle, or rearranged the whole cell, and is left out. It didn't settle on every site, so a lower one may have been missed. Where Ce has a partly filled d or f shell, its levels are less sure, since r²SCAN misplaces such a shell. Spin–orbit coupling is left out, though it is strong in the f shell of Ce."]}, "run_times": {"this_property": ["Our DFT code, r²SCAN single point (14 atoms, 24 k-points): 13 s on 4 vCPUs (AMD EPYC).", "Our DFT code, r²SCAN single point (14 atoms, 108 k-points): 11 s on 16 vCPUs (AMD EPYC).", "Our DFT code, r²SCAN single point with band energies, 3 runs (14 atoms, 24 k-points): from 10 s (bands at 57 k-points) to 13 s (bands at 78 k-points) on 16 vCPUs (AMD EPYC), summing to 33 s.", "Our DFT code, HSE06 single point with band energies (14 atoms, 40 k-points, bands at 5 k-points): 4.2 min on 16 vCPUs (AMD EPYC).", "Our DFT code, r²SCAN single point with band energies (14 atoms, 72 k-points, bands at 4 k-points): 17 s on 4 vCPUs (AMD EPYC).", "Our DFT code, r²SCAN DFPT Γ-point phonons, permittivity and Born charges with their ground state (14 atoms, 60 k-points, further k-points of its own for the field's response): 2.7 min on 16 vCPUs (AMD EPYC).", "pydefect, finite-size charge corrections, 12 runs: 1 to 3 s each on 4 vCPUs, summing to 25 s.", "Its runs, timed or not, include those on the perfect crystal, and any on an element, but not those behind its hull of competing phases."]}}